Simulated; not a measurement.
{"material": "Fm-3m ScAs(100) on Fd-3m LaMg₂(100)", "family": "joints between two conductors", "design": {"substrate": "LaMg2", "film": "ScAs", "fit": 1}, "method": "One abrupt interface between two stoichiometric slabs in vacuum, at 0 K, with the film strained to the substrate. Indices are on the axes of each space group's standard setting. Each crystal was relaxed beforehand in r²SCAN+rVV10 in VASP. The learned potential PET-MAD ranked its faces and endings, and with D3 chose the arrangement, and but for magnetic metals and some other magnets set the film's thinning and inner displacements and each slab's far face, which DFT holds as they are. r²SCAN+rVV10 in our DFT code (PAW, 480 eV, dipole correction) relaxed up to 6 Å on each side of the interface, and the same atoms of each slab alone, for up to three pairs of endings. The values are those of the pair with the highest work of separation less the cost of its two cuts, which is the potential's less what the bare slabs gain in DFT.", "check_against_measurements": {"summary": "The works were compared with published values for 30 pairs. The 6 pairs of solid elements, whose values rest on estimated surface energies, were 0.27 J/m² off (root mean square), but the 24 of a metal on a carbide, nitride or boride, mostly measured as liquid drops and then raised by 28% (the median by which the solid metals' calculated surface energies exceed their liquids' measured surface tensions), were 1.3 J/m² too high on average, and their differences hardly beat predicting none (1.15 against 1.26 J/m²). The work functions of 41 faces, nearly all of elements, were 0.31 eV off, and 0.11 eV too low on average. Works between other compounds, and the distance, are unchecked. About a fifth of the library was added after this comparison: most of its magnets, ordered alloys and semimetals, every crystal of over 24 atoms, and those with Pr, Nd or a noble gas.", "properties": {"work of separation": {"bar": "missed, with an error in a change of 1.18 J/m², against a bar of 0.45 and 1.44 for predicting no change", "least_change_taken_as_resolved": "1.45 J/m²"}, "contact potential": {"bar": "missed, with an error in a change of 0.41 eV, against a bar of 0.30 and 0.82 for predicting no change", "least_change_taken_as_resolved": "0.45 eV"}}}, "warnings": ["Nothing tests how far the two crystals would react in time, or whether this interface could be grown. Other faces, endings or oxygen contents can give very different values."], "caution": "Some of these results are doubtful; see the notes after them.", "substrate": {"formula": "LaMg2", "space_group": "Fd-3m", "lattice_lengths_A": [8.759, 8.759, 8.759], "face": "(100)", "cells_in_the_ending": 1, "outer_planes_before_relaxing": "Mg₂, La at 1.1 Å, Mg₂ at 2.2 Å", "on_the_relaxed_bare_face": "each element's outermost atom lies at a depth of 0.0 Å for Mg and 1.0 Å for La", "bare_work_function_eV": 3.53}, "film": {"formula": "ScAs", "space_group": "Fm-3m", "lattice_lengths_A": [5.47, 5.47, 5.47], "face": "(100)", "cells_in_the_ending": 1, "outer_planes_before_relaxing": "ScAs, ScAs at 2.7 Å", "on_the_relaxed_bare_face": "each element's outermost atom lies at a depth of 0.0 Å for As and 0.2 Å for Sc", "note": "The lattice lengths are the unstrained crystal's, and the bare levels the strained film's.", "bare_work_function_eV": 4.33}, "fit": "5 cells of ScAs(100) on 2 of LaMg₂(100), with [031] along [001], in 76.7 Å² and 86 atoms; the film is strained by +1.3% and +1.3% in the plane and −0.3% along its normal", "values": {"work_of_separation_J_per_m2": 1.34, "shortest_distance_across_A": 2.7, "contact_potential_eV": 0.81}, "standard_errors": {}, "definitions": {"work_of_separation_J_per_m2": "The energy to part the interface into two relaxed slabs, with the film still strained.", "shortest_distance_across_A": "The shortest distance between an atom of the substrate and one of the film.", "contact_potential_eV": "The film's work function less the substrate's, on the bare faces that join."}, "search": ["the learned potential PET-MAD, with D3's dispersion, relaxed 30 placings of 3 pairs of endings, and has a work of separation of 1.51 J/m² for this one", "LaMg₂ ends, before relaxing and in one cell of its face, in Mg₂, La at 1.1 Å, Mg₂ at 2.2 Å", "ScAs ends, before relaxing and in one cell of its face, in ScAs, ScAs at 2.7 Å"], "other_endings": ["in the same DFT with LaMg₂ ending in La, Mg₂ at 1.1 Å, La at 2.2 Å, which ranks 0.07 J/m² behind: contact potential +1.37 eV and work of separation 1.27 J/m², with a bare work function of 2.96 eV for LaMg₂ and As–Mg nearest across (its joined cell's furthest atom, of La, moved 0.77 Å)", "in the same DFT with LaMg₂ ending in Mg, La at 1.1 Å, Mg₂ at 2.2 Å (the cut goes through a plane of Mg₂, and leaves it partly filled, with Mg), which ranks 0.16 J/m² behind: contact potential +1.11 eV and work of separation 1.25 J/m², with a bare work function of 3.22 eV for LaMg₂ and As–Mg nearest across (its joined cell's furthest atom, of Mg, moved 0.53 Å)"], "bonding": "shortest distance across 2.70 Å (As–Mg, the film's atom first); contacts within 1.17 times their covalent radii and 0.7 Å of both atoms' shortest: As–Mg 5.2 per nm² at 2.70–2.73 Å, Sc–Mg 7.8 per nm² at 3.02–3.40 Å, As–La 5.2 per nm² at 3.38–3.40 Å, Sc–La 5.2 per nm² at 3.71–3.72 Å", "structure": {"cell_A": [[6.193, 6.193, 0.0], [-6.193, 6.193, 0.0], [0.0, 0.0, 38.4]], "symbols": "La Mg Mg La Mg Mg La Mg Mg La Mg Mg La Mg Mg La Mg Mg La Mg Mg La Mg Mg La Mg Mg La Mg Mg La Mg Mg La Mg Mg Sc As Sc As Sc As Sc As Sc As Sc As Sc As Sc As Sc As Sc As Sc As Sc As Sc As Sc As Sc As Sc As Sc As Sc As Sc As Sc As Sc As Sc As Sc As Sc As Sc As", "substrate_atoms": 36, "positions_from_the_learned_potential_A": [[-3.09, 9.28, 6.87], [-1.54, 6.19, 7.64], [-4.66, 6.19, 7.64], [-0.0, 3.09, 8.69], [-3.09, 7.74, 9.84], [3.1, 4.64, 9.84], [6.19, 6.2, 10.92], [1.55, 3.1, 11.99], [-1.55, 9.29, 11.99], [-3.1, 6.19, 13.08], [-0.01, 4.62, 14.17], [0.01, 1.56, 14.17], [3.12, 3.13, 15.22], [-1.58, 6.13, 16.3], [-4.61, 6.24, 16.3], [0.0, 3.09, 17.63], [-2.91, 7.87, 18.32], [3.0, 4.62, 18.28], [3.1, 9.28, 6.87], [4.66, 6.19, 7.64], [1.53, 6.19, 7.64], [-0.0, 9.28, 8.69], [3.1, 7.74, 9.84], [-3.09, 4.64, 9.84], [-0.0, 6.2, 10.92], [1.55, 9.29, 11.99], [-1.55, 3.1, 11.99], [3.1, 6.19, 13.08], [0.01, 10.83, 14.19], [-0.01, 7.74, 14.19], [3.07, 9.24, 15.23], [4.71, 6.21, 16.29], [1.49, 6.15, 16.29], [0.0, 9.28, 17.63], [3.2, 7.74, 18.28], [-3.27, 4.5, 18.32], [-3.09, 6.19, 31.35], [-1.85, 3.71, 31.53], [-1.85, 3.71, 28.75], [-3.09, 6.18, 28.72], [-3.09, 6.18, 26.02], [-1.85, 3.71, 26.02], [-1.83, 3.69, 23.29], [-3.09, 6.18, 23.37], [-3.09, 6.19, 20.84], [-1.79, 3.67, 20.4], [0.62, 4.95, 31.35], [1.87, 2.47, 31.53], [1.87, 2.47, 28.75], [0.63, 4.95, 28.72], [0.63, 4.94, 26.02], [1.87, 2.47, 26.02], [1.84, 2.49, 23.28], [0.62, 4.96, 23.3], [0.6, 5.05, 20.68], [1.8, 2.51, 20.4], [1.86, 8.67, 31.35], [3.11, 6.18, 31.53], [3.11, 6.19, 28.75], [1.86, 8.66, 28.72], [1.87, 8.66, 26.02], [3.11, 6.18, 26.02], [3.1, 6.18, 23.32], [1.87, 8.66, 23.36], [1.81, 8.68, 20.8], [3.1, 6.18, 20.51], [-0.61, 1.23, 31.35], [0.63, 11.14, 31.53], [0.63, 11.14, 28.75], [-0.61, 1.23, 28.72], [-0.61, 1.23, 26.02], [0.63, 11.14, 26.02], [0.63, 11.13, 23.31], [-0.61, 1.22, 23.3], [-0.59, 1.13, 20.68], [0.68, 11.09, 20.34], [-1.85, 9.9, 31.35], [-0.61, 7.42, 31.53], [-0.61, 7.42, 28.75], [-1.85, 9.9, 28.72], [-1.85, 9.9, 26.02], [-0.61, 7.42, 26.02], [-0.62, 7.44, 23.31], [-1.86, 9.9, 23.36], [-1.8, 9.89, 20.79], [-0.66, 7.47, 20.34]], "relaxed_positions_A": [[-3.09, 9.28, 6.87], [-1.54, 6.19, 7.64], [-4.66, 6.19, 7.64], [-0.0, 3.09, 8.69], [-3.09, 7.74, 9.84], [3.1, 4.64, 9.84], [6.19, 6.2, 10.92], [1.55, 3.1, 11.99], [-1.55, 9.29, 11.99], [-3.1, 6.19, 13.08], [-0.0, 4.63, 14.21], [0.0, 1.56, 14.21], [3.13, 3.12, 15.25], [-1.59, 6.13, 16.33], [-4.6, 6.24, 16.33], [0.0, 3.09, 17.68], [-2.92, 7.86, 18.39], [2.98, 4.63, 18.37], [3.1, 9.28, 6.87], [4.66, 6.19, 7.64], [1.53, 6.19, 7.64], [-0.0, 9.28, 8.69], [3.1, 7.74, 9.84], [-3.09, 4.64, 9.84], [-0.0, 6.2, 10.92], [1.55, 9.29, 11.99], [-1.55, 3.1, 11.99], [3.1, 6.19, 13.08], [-0.0, 10.82, 14.22], [0.0, 7.75, 14.22], [3.06, 9.25, 15.25], [4.72, 6.22, 16.35], [1.48, 6.16, 16.35], [0.0, 9.29, 17.69], [3.22, 7.74, 18.37], [-3.26, 4.51, 18.39], [-3.1, 6.19, 31.46], [-1.85, 3.71, 31.64], [-1.85, 3.71, 28.86], [-3.09, 6.19, 28.84], [-3.09, 6.19, 26.13], [-1.85, 3.71, 26.13], [-1.83, 3.69, 23.41], [-3.09, 6.19, 23.45], [-3.09, 6.19, 20.9], [-1.8, 3.67, 20.49], [0.62, 4.95, 31.46], [1.86, 2.47, 31.64], [1.86, 2.47, 28.86], [0.62, 4.95, 28.84], [0.63, 4.95, 26.13], [1.86, 2.47, 26.13], [1.84, 2.48, 23.41], [0.62, 4.96, 23.39], [0.61, 5.05, 20.77], [1.81, 2.51, 20.49], [1.86, 8.67, 31.46], [3.1, 6.19, 31.64], [3.1, 6.19, 28.86], [1.86, 8.66, 28.84], [1.86, 8.66, 26.13], [3.1, 6.19, 26.13], [3.1, 6.19, 23.44], [1.87, 8.66, 23.45], [1.81, 8.68, 20.89], [3.1, 6.19, 20.62], [-0.62, 1.24, 31.46], [0.62, 11.14, 31.64], [0.63, 11.14, 28.86], [-0.62, 1.23, 28.84], [-0.61, 1.23, 26.13], [0.63, 11.14, 26.13], [0.63, 11.13, 23.43], [-0.61, 1.22, 23.39], [-0.6, 1.13, 20.77], [0.67, 11.09, 20.47], [-1.86, 9.91, 31.46], [-0.61, 7.43, 31.64], [-0.61, 7.43, 28.86], [-1.86, 9.9, 28.84], [-1.85, 9.9, 26.13], [-0.61, 7.42, 26.13], [-0.62, 7.43, 23.43], [-1.86, 9.9, 23.45], [-1.8, 9.89, 20.89], [-0.65, 7.48, 20.47]], "largest_force_eV_per_A": 0.028}, "notes_on_the_results": {"warnings": ["ScAs has few states at its Fermi level, which its faces, strain or doping can therefore move, and it's calculated without spin–orbit coupling."]}, "run_times": ["structure search with the learned potential PET-MAD and D3 (86 atoms): 161 s on 16 vCPUs (AMD EPYC).", "r²SCAN+rVV10 relaxation of a slab in our DFT code, 7 runs (36 to 86 atoms): 24 to 472 s each on 16 vCPUs (AMD EPYC, Intel Xeon).", "r²SCAN+rVV10 single point of a slab in our DFT code, 3 runs (86 atoms): 249 to 540 s each on 60 vCPUs (AMD EPYC, Intel Xeon).", "r²SCAN+rVV10 single point of a slab in our DFT code, 4 runs (36 to 50 atoms): 113 to 206 s each on 16 vCPUs (Intel Xeon)."]}